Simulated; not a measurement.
{"material": "Ca on Ga₂AsP(001)", "family": "semiconductors under one contact", "design": {"semiconductor": "Ga2AsP", "face": "(001)", "contact": "Ca"}, "name": "Ca on Ga₂AsP(001)", "semiconductor": "Ga2AsP", "semiconductor_face": "(001)", "contact": "Ca", "contact_structure": "fcc", "contact_space_group": "Fm-3m", "spin": "none, so any magnetic order is left out", "terminating_element": null, "segregated_element": null, "method": "Periodic cells of alternating semiconductor and contact, each with two interfaces and its own orientation of the contact, which takes the strain. The learned potential PET-MAD chose each cell's endings and arrangement. Our DFT code then relaxed all but the semiconductor's middle in r²SCAN (PAW, 480 eV). A barrier joins r²SCAN's Fermi level to the bulk's HSE06 band edges through the electrostatic potential in that middle, with spin–orbit coupling in the valence edge. It and the interface energy are means of the cell's two interfaces. The interface energy is against the bulk semiconductor and the strained contact, whose strain energy is the learned potential's, at the chemical potentials given, which are in the middle of any range that is left free, and against the pure element for any added atoms. That with no reservoir has each cell at the potentials that favour it least, of those that the two crystals allow with the difference between the two mixed elements held as given. A relaxation has settled once its forces are under 0.12 eV/Å and the next step promises under 0.03 eV, or once they are under 0.35 eV/Å and two steps have gained under 0.03 eV.", "check_against_measurements": {"summary": "The calculated electron barriers were compared with 84 published values, for cleanly laid metals and a few silicides on 16 semiconductors, and their difference between two semiconductors under one contact was 0.42 eV off (root mean square), or 0.38 eV without two partly finished cases. Diamond, SiC, GaN and ZnO were then set aside, as their barriers had been 0.6 to 1.2 eV off in separate checks of changing the contact, and on the other eleven it was 0.30 eV off, against 0.58 eV for predicting none, with barriers that were 0.16 eV too low on average, and nearly 0.4 eV on ZnS, ZnTe and CdTe. The difference between two contacts on one III–V crystal was worse than predicting none, and so was that between two nitrides or other such compounds on Si or Ge. On Ge, counting a later comparison, six of the seven contacts that were calculated under 0.35 eV measure 0.49 to 0.60. The ordered alloys, InAs, GaSb, AlSb, AlP, BP, BAs, BeTe, CdSe, the polar faces of CdS, compound contacts on any of these but Si and Ge, hole barriers, interface energies and the effect of changing the face are unchecked.", "properties": {"electron barrier": {"bar": "missed, with an error in a change of 0.42 eV, against a bar of 0.40 and 1.50 for predicting no change, once two partly finished cases are counted", "least_change_taken_as_resolved": "0.45 eV"}}, "failed": {"a barrier's change between two contacts on one III–V crystal": "an error in a change of 0.22 eV, against a bar of 0.40 and 0.17 for predicting no change", "a barrier's change between two nitrides or other such compounds on Si or Ge": "an error in a change of 0.36 eV, against a bar of 0.40 and 0.26 for predicting no change"}}, "notes": ["arsenic's chemical potential is against its layers as r²SCAN relaxed them, which lie much further apart than in grey arsenic", "every interface is clean and at 0 K; the search lets the outer 3 to 4 Å of each crystal mix, which for a reactive metal can take up most or all of the contact, as that may be only 11 Å thick", "the search is short and can miss the lowest arrangement, and the barriers have no image lowering or band bending", "the k-mesh is shifted to leave out the zone's centre, so states at a band's very edge aren't sampled; a negative barrier means that the Fermi level lies in the band, and its size is rough", "VASP supplied the band edges' small steps from the k-mesh to the true extrema, and the spin–orbit shift", "the two mixed elements' chemical potentials differ as the energies of formation of GaAs and GaP do, or as nearly as the contact allows", "Ga₂AsP is an ordered crystal, which stands for the alloy with equal parts"], "caution": "Some of these results are doubtful; see the notes after them.", "electron_barrier_eV": 0.66, "hole_barrier_eV": 1.15, "hse06_band_gap_eV": 1.81, "interface_energy_J_per_m2": -2.99, "interface_energy_with_no_reservoir_J_per_m2": -2.58, "values_are": "means over the cells", "cells_without_a_result": 0, "barrier_standard_error_eV": 0.26, "barrier_standard_error_is": "from the difference between a cell's two interfaces", "chemical_potentials_against_the_elements_eV": {"Ga": -0.44, "As": -0.44, "P": -0.59, "Ca": 0.0}, "cells": [{"contact_face": "(100)", "contact_strains_percent": [-0.2, -0.2], "area_angstrom2": 77.2, "formula": "As28Ca22Ga45P26", "electron_barrier_eV": 0.66, "hole_barrier_eV": 1.15, "interface_energy_J_per_m2": -2.99, "rough_electron_barriers_at_the_semiconductors_upper_and_lower_faces_from_the_field_in_its_middle_eV": [0.4, 0.92], "k_mesh": [4, 4, 1], "largest_force_eV_per_angstrom": 0.103, "relaxation_settled": true, "thickest_mixed_layer_angstrom": 6.2, "contact_atoms": 22, "contact_atoms_over_3.6_angstrom_from_the_semiconductors": 0, "structure_from_the_learned_potential": {"lattice_angstrom": [[-7.861, 3.931, 0.0], [-3.93, -7.861, 0.0], [3.511, -0.937, 36.64]], "species": ["P", "P", "As", "Ca", "Ca", "Ca", "P", "Ca", "Ca", "P", "P", "As", "Ca", "Ca", "Ca", "Ca", "Ga", "Ga", "Ga", "Ga", "Ga", "As", "As", "As", "As", "As", "Ga", "Ga", "Ga", "Ga", "Ga", "P", "P", "P", "P", "P", "Ga", "Ga", "Ga", "Ga", "Ga", "As", "As", "As", "As", "As", "Ga", "Ga", "Ga", "Ga", "Ga", "P", "P", "P", "P", "P", "Ga", "Ga", "Ga", "Ga", "Ga", "As", "As", "As", "As", "As", "Ga", "Ga", "Ga", "Ga", "Ga", "P", "P", "P", "P", "P", "Ga", "Ga", "Ga", "Ga", "Ga", "As", "As", "As", "As", "As", "Ga", "Ga", "Ga", "Ga", "Ga", "P", "P", "P", "P", "P", "Ga", "Ga", "Ga", "Ga", "Ca", "Ga", "Ca", "Ca", "Ca", "As", "As", "As", "Ca", "Ca", "Ca", "Ca", "As", "As", "P", "Ca", "Ca", "Ca", "Ca", "Ca", "As"], "cartesian_positions_angstrom": [[-6.75, -1.105, -16.608], [-2.172, -1.545, -15.849], [-10.881, -2.957, -16.956], [-5.308, -6.574, -15.324], [-7.016, 2.16, -15.739], [-9.494, -0.535, -15.759], [-8.004, -5.692, -15.08], [-4.645, -0.576, -14.577], [-7.101, -3.103, -14.325], [-4.198, -3.854, -13.686], [-7.716, -0.194, -13.504], [0.187, 0.118, -13.207], [-5.599, 2.22, -12.524], [-6.066, -6.064, -12.266], [-9.883, -1.637, -12.098], [-1.881, -2.033, -12.987], [-4.929, -3.566, -11.397], [-4.269, -0.134, -11.338], [-7.53, -3.755, -11.264], [-6.865, -0.211, -11.274], [-11.791, -3.98, -10.834], [-3.93, 1.979, -9.799], [-4.0, -5.741, -9.818], [-7.817, 1.76, -9.813], [-7.822, -1.903, -9.722], [-3.954, -1.989, -9.783], [-5.937, -5.906, -8.286], [-5.878, 1.976, -8.304], [-9.847, -1.933, -8.304], [-1.961, -2.023, -8.337], [-5.866, -1.962, -8.257], [-9.831, -3.916, -6.987], [-1.973, -3.934, -6.951], [-5.9, -3.943, -6.953], [-5.885, 0.014, -6.952], [-1.96, -0.036, -6.996], [-7.861, -3.931, -5.61], [-7.861, 0.0, -5.61], [-3.93, -3.931, -5.61], [-3.93, 0.0, -5.61], [0.0, 0.0, -5.61], [-7.861, -1.965, -4.171], [-7.861, 1.965, -4.171], [-3.93, -1.965, -4.171], [-3.93, 1.965, -4.171], [-3.93, -5.896, -4.171], [-9.826, -1.965, -2.731], [-1.965, -1.965, -2.731], [-5.896, -1.965, -2.731], [-5.896, 1.965, -2.731], [-5.896, -5.896, -2.731], [-9.826, -3.931, -1.39], [-1.965, -3.931, -1.39], [-5.896, -3.931, -1.39], [-5.896, 0.0, -1.39], [-1.965, 0.0, -1.39], [-7.861, -3.931, -0.048], [-7.861, 0.0, -0.048], [-3.93, -3.931, -0.048], [-3.93, 0.0, -0.048], [0.0, 0.0, -0.048], [-7.861, -1.965, 1.39], [-7.861, 1.965, 1.39], [-3.93, -1.965, 1.39], [-3.93, 1.965, 1.39], [-3.93, -5.896, 1.39], [-9.826, -1.965, 2.83], [-1.965, -1.965, 2.83], [-5.896, -1.965, 2.83], [-5.896, 1.965, 2.83], [-5.896, -5.896, 2.83], [-9.826, -3.931, 4.172], [-1.965, -3.931, 4.172], [-5.896, -3.931, 4.172], [-5.896, 0.0, 4.172], [-1.965, 0.0, 4.172], [-7.861, -3.931, 5.513], [-7.861, 0.0, 5.513], [-3.93, -3.931, 5.513], [-3.93, 0.0, 5.513], [0.0, 0.0, 5.513], [-7.806, -1.965, 6.956], [-7.864, 1.962, 6.974], [-3.894, -1.952, 6.95], [-3.959, 1.956, 6.966], [-3.986, -5.901, 6.951], [-9.837, -1.967, 8.266], [-5.951, -5.966, 8.427], [-1.956, -1.911, 8.419], [-5.812, -1.904, 8.404], [-5.914, 1.849, 8.41], [-2.027, -3.986, 9.713], [-1.933, 0.007, 9.874], [-5.868, -3.914, 9.757], [-9.77, -3.914, 9.681], [-5.814, -0.042, 9.892], [-7.827, -3.138, 10.887], [-7.896, -0.616, 10.898], [-3.796, -7.433, 11.12], [-3.852, -4.824, 11.027], [-2.538, -1.978, 11.896], [-5.221, -3.123, 12.228], [-6.172, -6.286, 12.268], [-6.031, 1.99, 11.739], [-9.768, -2.166, 13.123], [-8.178, 0.488, 13.226], [-7.488, -3.964, 13.285], [-3.187, -0.266, 14.39], [-1.623, -4.066, 15.891], [-0.367, -0.701, 14.637], [-5.991, -1.11, 14.159], [-8.542, -5.731, 15.298], [-10.183, -3.091, 16.173], [-3.43, -3.31, 17.97], [-6.753, 0.021, 16.885], [-5.984, 2.521, 18.274], [-8.686, 0.354, 19.291], [-4.307, -5.921, 18.618], [-3.881, -0.603, 17.425], [-7.174, -2.827, 17.094], [-7.052, -5.66, 17.862]]}, "structure_relaxed_in_r2scan": {"lattice_angstrom": [[-7.861, 3.931, 0.0], [-3.93, -7.861, 0.0], [3.525, -0.802, 36.666]], "species": ["P", "P", "As", "Ca", "Ca", "Ca", "P", "Ca", "Ca", "P", "P", "As", "Ca", "Ca", "Ca", "Ca", "Ga", "Ga", "Ga", "Ga", "Ga", "As", "As", "As", "As", "As", "Ga", "Ga", "Ga", "Ga", "Ga", "P", "P", "P", "P", "P", "Ga", "Ga", "Ga", "Ga", "Ga", "As", "As", "As", "As", "As", "Ga", "Ga", "Ga", "Ga", "Ga", "P", "P", "P", "P", "P", "Ga", "Ga", "Ga", "Ga", "Ga", "As", "As", "As", "As", "As", "Ga", "Ga", "Ga", "Ga", "Ga", "P", "P", "P", "P", "P", "Ga", "Ga", "Ga", "Ga", "Ga", "As", "As", "As", "As", "As", "Ga", "Ga", "Ga", "Ga", "Ga", "P", "P", "P", "P", "P", "Ga", "Ga", "Ga", "Ga", "Ca", "Ga", "Ca", "Ca", "Ca", "As", "As", "As", "Ca", "Ca", "Ca", "Ca", "As", "As", "P", "Ca", "Ca", "Ca", "Ca", "Ca", "As"], "cartesian_positions_angstrom": [[-6.791, -1.236, -16.621], [-2.174, -1.582, -15.905], [-10.937, -2.888, -17.092], [-5.294, -6.634, -15.376], [-7.004, 2.298, -15.685], [-9.515, -0.59, -15.627], [-7.975, -5.701, -15.06], [-4.683, -0.59, -14.569], [-7.093, -3.113, -14.246], [-4.185, -3.775, -13.596], [-7.682, -0.222, -13.454], [0.295, 0.191, -13.306], [-5.675, 2.244, -12.401], [-6.097, -6.032, -12.391], [-9.927, -1.652, -12.036], [-1.829, -1.998, -12.991], [-4.871, -3.67, -11.243], [-4.188, -0.134, -11.314], [-7.491, -3.774, -11.186], [-6.879, -0.179, -11.168], [-12.427, -4.019, -10.944], [-3.91, 1.966, -9.789], [-4.002, -5.793, -9.818], [-7.798, 1.82, -9.809], [-7.82, -1.92, -9.676], [-3.946, -1.974, -9.74], [-5.914, -5.903, -8.287], [-5.875, 2.002, -8.321], [-9.869, -1.924, -8.323], [-1.922, -2.023, -8.344], [-5.858, -1.95, -8.22], [-9.831, -3.903, -6.971], [-1.971, -3.932, -6.94], [-5.9, -3.942, -6.929], [-5.883, 0.039, -6.934], [-1.956, -0.032, -6.976], [-7.861, -3.931, -5.61], [-7.861, 0.0, -5.61], [-3.93, -3.931, -5.61], [-3.93, 0.0, -5.61], [0.0, 0.0, -5.61], [-7.861, -1.965, -4.171], [-7.861, 1.965, -4.171], [-3.93, -1.965, -4.171], [-3.93, 1.965, -4.171], [-3.93, -5.896, -4.171], [-9.826, -1.965, -2.731], [-1.965, -1.965, -2.731], [-5.896, -1.965, -2.731], [-5.896, 1.965, -2.731], [-5.896, -5.896, -2.731], [-9.826, -3.931, -1.39], [-1.965, -3.931, -1.39], [-5.896, -3.931, -1.39], [-5.896, 0.0, -1.39], [-1.965, 0.0, -1.39], [-7.861, -3.931, -0.048], [-7.861, 0.0, -0.048], [-3.93, -3.931, -0.048], [-3.93, 0.0, -0.048], [0.0, 0.0, -0.048], [-7.861, -1.965, 1.39], [-7.861, 1.965, 1.39], [-3.93, -1.965, 1.39], [-3.93, 1.965, 1.39], [-3.93, -5.896, 1.39], [-9.826, -1.965, 2.83], [-1.965, -1.965, 2.83], [-5.896, -1.965, 2.83], [-5.896, 1.965, 2.83], [-5.896, -5.896, 2.83], [-9.826, -3.931, 4.172], [-1.965, -3.931, 4.172], [-5.896, -3.931, 4.172], [-5.896, 0.0, 4.172], [-1.965, 0.0, 4.172], [-7.861, -3.931, 5.513], [-7.861, 0.0, 5.513], [-3.93, -3.931, 5.513], [-3.93, 0.0, 5.513], [0.0, 0.0, 5.513], [-7.804, -1.969, 6.952], [-7.868, 1.964, 6.971], [-3.894, -1.95, 6.948], [-3.968, 1.953, 6.958], [-3.99, -5.906, 6.944], [-9.837, -1.99, 8.27], [-5.959, -5.97, 8.411], [-1.96, -1.912, 8.424], [-5.815, -1.928, 8.412], [-5.919, 1.844, 8.422], [-2.043, -3.995, 9.672], [-1.936, 0.02, 9.855], [-5.859, -3.943, 9.737], [-9.757, -3.929, 9.702], [-5.843, -0.054, 9.881], [-7.796, -3.161, 10.912], [-7.945, -0.64, 10.893], [-3.814, -7.434, 11.091], [-3.85, -4.806, 11.006], [-2.542, -1.936, 11.886], [-5.176, -3.117, 12.262], [-6.16, -6.283, 12.311], [-6.102, 1.943, 11.766], [-9.762, -2.279, 13.185], [-8.29, 0.424, 13.163], [-7.352, -3.897, 13.34], [-3.141, -0.302, 14.398], [-1.693, -4.045, 15.85], [-0.3, -0.843, 14.723], [-5.965, -0.966, 14.116], [-8.485, -5.727, 15.262], [-10.19, -3.059, 16.138], [-3.347, -3.241, 17.987], [-6.763, 0.142, 16.771], [-5.939, 2.594, 18.251], [-8.618, 0.365, 19.287], [-4.324, -5.815, 18.7], [-3.884, -0.54, 17.457], [-7.193, -2.756, 16.968], [-7.019, -5.595, 17.813]]}}], "notes_on_the_results": {"notes": ["in cell 1 the two interfaces together are rich in the semiconductor's anions, as the search could choose among a face's endings and add atoms; a real contact with fewer to draw on could have another barrier", "in cell 1 none of the contact's atoms is clear of the semiconductor's, so the Fermi level is the reacted layer's, which needn't be a metal", "in its cell the two crystals have mixed, so the interface isn't abrupt: the barrier there is that of the mixed layer found, and not of the contact's own crystal and face, and the interface energy includes the heat of that reaction, as far as this thin cell and short search let it go", "the search could add or remove atoms at the chemical potentials given, as if from a reservoir, and the interface energy includes what that gained; had the two crystals been their only source, with pure elements left over or the alloy's proportions shifted, the same cells would give −2.58 J/m², or less if those elements reacted in turn", "in cell 1 the thin contact has sheared, changed its structure or lost its order, as most atoms in its middle have left its crystal's sites, and the interface energy includes what that gained", "along (001) this ordered alloy is a stack of pure planes, and the search tried only three of each face's four endings, so which parent compound's layer meets the contact, and a surplus of up to a plane, may come from that limit or from only a slight preference"]}, "run_times": ["structure search with the learned potential PET-MAD, 2 runs (97 to 121 atoms): 254 to 495 s each on 16 vCPUs (AMD EPYC, Intel Xeon).", "r²SCAN relaxation in our DFT code (121 atoms): 160 s on 16 vCPUs (AMD EPYC).", "r²SCAN single point in our DFT code (121 atoms): 861 s on 16 vCPUs (AMD EPYC)."]}